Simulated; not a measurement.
{"formula": "Cs2TlBaBr6", "space_group": "P2_1/c", "property": "magnetic ground state among collinear orders", "method": {"name": "r²SCAN+rVV10", "program": "dft", "known_error": "On insulators without a U in our tests, it told rightly whether a magnet has a net moment or is an antiferromagnet in 124 of 135, missed measured ordered moments by 0.4 μB on average, and gave an order to 9 of 22 that really have none. Its competing phases and elements may have used any of our builds. Put on one zero, their energies agreed within 0.13 meV per atom in nine of ten, but about one magnetic run in fifty ended in another state."}, "notes": ["The moments are spins alone, and a site's is that within a sphere whose radius is about 0.4 of its atom's shortest bond.", "A label such as Br1 counts that element's sites, in the structure's order.", "The values with spin–orbit coupling rest on a further run, with no atom moved and the spins started along c. All the others leave it out."], "caution": "Some of these results are doubtful; see the notes after them.", "values": {"magnetic_order": "antiferromagnetic", "kind_of_order_is_decided_in_this_method": true, "net_moment_μB_per_formula_unit": 0.0, "site_moments_μB": {"Tl": [0.25, -0.25], "Br1": [0.07, -0.07], "Br2": [0.08, -0.08], "Br3": [0.08, -0.08]}, "with_spin_orbit": {"sizes_of_spin_moments_μB": {"Tl": 0.25}}, "without_it_on_the_same_k_points": {"sizes_of_spin_moments_μB": {"Tl": 0.25}}, "list_of_orders": [{"order": "the ground state's order (spins opposed in all of the Tl–Tl pairs at 7.85 Å and none at 8.30 Å)", "energy_meV_per_magnetic_atom": -13.0}, {"order": "spins opposed in all of the Tl–Tl pairs at 7.85 Å and all at 8.30 Å", "energy_meV_per_magnetic_atom": -13.0}, {"order": "spins opposed in none of the Tl–Tl pairs at 7.85 Å and half at 8.30 Å", "energy_meV_per_magnetic_atom": -7.3}, {"order": "parallel spins", "energy_meV_per_magnetic_atom": 0}]}, "structure": {"cell": {"a": 7.842, "b": 8.674, "c": 14.154, "beta": 122.7}, "sites": [["Cs", "4e", 0.214, 0.0852, 0.7485], ["Tl", "2a", 0, 0, 0], ["Ba", "2d", 0.5, 0, 0.5], ["Br", "4e", 0.1252, 0.1982, 0.4558], ["Br", "4e", 0.2728, 0.6802, 0.4585], ["Br", "4e", 0.3235, 0.0116, 0.2407]], "relaxed_in": "r²SCAN+rVV10", "starting_structure": "a calculated one from the Alexandria database"}, "ground_state": {"method": "r²SCAN+rVV10", "program": "dft", "energy_above_hull_meV_per_atom": 97}, "notes_on_the_results": {"notes": ["By their coarse meshes of k-points, the list's energies can be several meV off.", "Spins are opposed in all of the Tl–Tl pairs at 7.84 Å and in none at 8.30 Å. The spins form alternating (100) layers, 6.6 Å apart. With its spins parallel, the net moment is 0.97 μB per formula unit, which counts the spin outside the spheres too.", "This is the lowest state found from seven collinear starts. The list's distances and energies, per Tl, are from rougher runs with fewer k-points, on the structure relaxed from parallel spins. With the two compared states relaxed and with the full k-points, this state lies 14.6 meV per Tl below parallel spins. The list leaves out further states, from +0.4 up. In the list, the state at 0 is a metal.", "The ground state's band edges weren't searched for again with spin–orbit coupling, so its gap with that may be too wide.", "In r²SCAN+rVV10, a gap as narrow as this crystal's is often half the real one, or less.", "By the formula's charges, its Tl has a partly filled s shell, so in the real crystal those ions may split into two valences, and have no moments. In our tests the lowest forms of BaBiO₃, SrBiO₃ and BiO₂ had two Bi sites and no moments."]}}